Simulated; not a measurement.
{"material": "amorphous Hf₇₄Lu₁₈Ti₈ oxide", "family": "amorphous high-κ oxides", "design": {"base": "Hf", "second": "Ti", "second_percent": 8, "third": "Lu", "third_percent": 18, "fourth": null, "fourth_percent": 0, "nitrogen": 0}, "nominal_atomic_percent": {"Hf": 25.43, "Lu": 6.19, "O": 65.64, "Ti": 2.75}, "method": "One cell of this glass, which learned potentials quenched from the melt and DFT then relaxed. One cell's values scatter about the glass's. Springs kept the hot anions from pairing. So fast a quench leaves more disorder than a real glass has, and the composition may really crystallise or unmix. VASP then calculated the cells in r²SCAN+rVV10 at one k-point, without spin. A cell counts as relaxed if no force is over 0.15 eV/Å. A learned potential proposes how the ions follow a strain or a field, and directions in which it slides are pinned. That can leave one cell's modulus a fifth too high. The moduli are Voigt's averages, an upper bound. Neighbours are counted within 1.32 times the cation's usual distance to its three nearest anions, and their means are over the cations. The mean bond length averages each kind of bond's median. The formation energy is from the elements' crystals and molecules, whose runs had their own cutoff and k-meshes, with no correction. The electrons' responses are plain r²SCAN's. The spectrum is of independent electrons on a finer mesh, with the empty bands raised by HSE06's shift. Tauc's line is fitted where α is 30,000 to 200,000 per cm, and no gap is given where it ends well below the cells' lowest transitions. The index is at 633 nm, from ε∞ in a finite field, with that spectrum's dispersion.", "check_against_measurements": {"summary": "Against measurements on dense films and bulk glasses of oxides and oxynitrides, this method's mean error, and its root-mean-square error in a change, were: density 1% low and 5% (45 cases); Young's modulus 18% low and 21% (29 cases); index 1% high and 3% (34 cases); dielectric constant κ 3% low and 37% (76 cases); Tauc gap 13% low and 23% (31 cases, and 1 with no value). Over amorphous materials of all sorts, they were 1% high and 2% for 50 bond lengths, and 1% high and 13% for 53 coordination numbers. No formation energy or thermal conductivity was compared.", "properties": {"density": {"bar": "met", "least_change_taken_as_resolved": "12%"}, "Young's modulus": {"bar": "missed, with an error in a change of 21% (23% among films), against a bar of 11% and 64% for predicting no change", "least_change_taken_as_resolved": "26%"}, "refractive index": {"bar": "missed, with an error in a change of 4.1% among films, against a bar of 3.5% and 19% for predicting no change", "least_change_taken_as_resolved": "7%"}, "dielectric constant κ": {"bar": "missed, with an error in a change of 37% (45% among films), against a bar of 15% and 90% for predicting no change", "least_change_taken_as_resolved": "57%"}, "Tauc gap": {"bar": "missed, with an error in a change of 23%, against a bar of 9% and 39% for predicting no change", "least_change_taken_as_resolved": "26%"}, "mean bond length": {"bar": "missed, with an error in a change of 2.7% among films, against a bar of 2% and 22% for predicting no change", "least_change_taken_as_resolved": "4%"}, "mean coordination number": {"bar": "missed, with an error in a change of 13% (15% among films), against a bar of 10% and 69% for predicting no change", "least_change_taken_as_resolved": "17%"}}}, "atoms_in_the_cell": {"Hf": 25, "Lu": 6, "O": 65, "Ti": 3}, "density_g_per_cm3": 8.984, "youngs_modulus_gpa": 142.805, "mean_coordination": 6.382, "mean_bond_length_angstrom": 2.124, "formation_energy_ev_per_atom": -3.699, "bulk_modulus_gpa": 136.672, "shear_modulus_gpa": 53.854, "failures": [], "structure_from_the_learned_potential": {"cubic_cell_side_angstrom": 10.791, "positions_angstrom": {"Hf": [[9.162, 8.49, 2.54], [6.657, 2.56, 6.657], [5.776, 1.049, 1.812], [6.527, 5.74, 7.913], [2.884, 8.913, 5.877], [1.736, 6.48, 4.229], [3.111, 9.545, 9.594], [9.651, 1.384, 1.871], [0.907, 7.25, 7.942], [6.059, 7.906, 5.36], [8.966, 6.453, 10.185], [1.684, 7.066, 0.923], [7.734, 3.256, 3.864], [9.344, 5.761, 6.081], [4.211, 8.949, 2.306], [10.759, 9.463, 10.504], [7.876, 0.96, 9.926], [9.573, 3.703, 8.456], [1.114, 10.557, 3.788], [5.541, 10.59, 7.433], [9.936, 5.24, 2.392], [8.759, 8.818, 7.387], [7.029, 3.907, 0.522], [2.66, 1.591, 6.808], [1.969, 4.074, 9.788]], "Lu": [[4.683, 6.514, 10.538], [4.669, 2.45, 9.212], [0.646, 3.388, 4.586], [3.558, 5.265, 6.909], [4.207, 3.531, 3.858], [7.863, 10.689, 4.667]], "O": [[4.389, 8.255, 4.26], [4.703, 8.892, 6.661], [2.748, 5.516, 0.206], [5.588, 10.289, 2.981], [8.363, 2.114, 5.388], [2.12, 9.011, 7.772], [7.102, 7.1, 9.51], [9.707, 3.206, 2.887], [6.274, 3.383, 2.375], [5.27, 9.268, 9.357], [6.464, 1.328, 8.45], [2.67, 10.265, 2.563], [7.805, 7.026, 6.734], [2.523, 0.045, 5.397], [9.925, 8.188, 9.053], [1.077, 4.912, 2.908], [3.681, 0.348, 8.435], [10.49, 3.292, 6.661], [8.012, 4.651, 9.539], [8.618, 2.483, 0.441], [1.879, 5.585, 8.381], [5.584, 3.934, 7.812], [2.871, 3.274, 8.134], [4.643, 1.794, 6.869], [9.395, 10.397, 6.315], [6.016, 3.459, 4.959], [6.198, 2.051, 10.775], [5.367, 4.53, 10.53], [2.892, 2.455, 10.71], [8.617, 5.07, 4.227], [10.256, 7.654, 6.499], [8.004, 4.372, 6.951], [9.649, 0.251, 0.163], [7.9, 9.868, 8.995], [5.54, 6.153, 6.111], [0.388, 5.388, 5.372], [1.369, 8.66, 4.456], [8.948, 1.789, 8.248], [7.042, 9.345, 6.437], [1.672, 10.603, 10.527], [3.307, 5.283, 4.58], [2.699, 7.274, 2.594], [8.223, 5.462, 1.22], [10.202, 7.006, 3.277], [7.663, 8.496, 3.935], [3.931, 1.94, 2.392], [6.995, 10.521, 0.583], [10.653, 6.056, 0.579], [4.202, 0.056, 0.628], [0.215, 1.287, 4.907], [2.616, 2.843, 5.211], [4.639, 6.34, 8.484], [9.77, 10.344, 3.137], [6.323, 0.717, 5.77], [1.435, 8.002, 9.857], [7.754, 1.309, 2.865], [0.33, 8.706, 1.463], [8.65, 8.223, 0.594], [3.395, 8.243, 0.425], [5.792, 8.041, 1.046], [0.124, 3.542, 9.872], [0.902, 1.268, 2.164], [0.839, 0.991, 7.585], [9.952, 5.78, 8.275], [2.294, 6.977, 6.242]], "Ti": [[6.724, 8.893, 10.481], [10.178, 1.32, 6.647], [2.714, 1.058, 1.189]]}}, "structure_relaxed_by_dft": {"cubic_cell_side_angstrom": 10.736, "positions_angstrom": {"Hf": [[9.125, 8.429, 2.53], [6.685, 2.49, 6.692], [5.735, 1.057, 1.805], [6.488, 5.666, 7.892], [2.872, 8.857, 5.842], [1.701, 6.482, 4.191], [3.062, 9.489, 9.55], [9.603, 1.393, 1.868], [0.895, 7.207, 7.888], [6.025, 7.815, 5.37], [8.941, 6.427, 10.097], [1.686, 7.039, 0.931], [7.692, 3.255, 3.871], [9.281, 5.738, 6.016], [4.219, 8.903, 2.304], [10.661, 9.394, 10.461], [7.858, 0.969, 9.882], [9.542, 3.691, 8.383], [1.112, 10.499, 3.762], [5.447, 10.526, 7.372], [9.887, 5.209, 2.358], [8.704, 8.774, 7.332], [7.01, 3.923, 0.524], [2.621, 1.574, 6.808], [1.951, 4.065, 9.76]], "Lu": [[4.686, 6.525, 10.459], [4.623, 2.4, 9.205], [0.695, 3.384, 4.531], [3.514, 5.164, 6.836], [4.241, 3.535, 3.831], [7.749, 10.593, 4.569]], "O": [[4.373, 8.234, 4.264], [4.66, 8.772, 6.681], [2.754, 5.508, 0.204], [5.629, 10.243, 3.007], [8.356, 2.07, 5.344], [2.087, 8.973, 7.728], [7.047, 7.058, 9.478], [9.676, 3.201, 2.886], [6.24, 3.44, 2.387], [5.234, 9.211, 9.325], [6.382, 1.217, 8.46], [2.681, 10.216, 2.558], [7.745, 6.983, 6.725], [2.508, 0.044, 5.371], [9.885, 8.115, 8.981], [1.098, 4.903, 2.835], [3.603, 0.357, 8.408], [10.441, 3.301, 6.597], [7.974, 4.63, 9.472], [8.592, 2.509, 0.438], [1.843, 5.539, 8.337], [5.586, 3.847, 7.825], [2.836, 3.24, 8.118], [4.611, 1.758, 6.85], [9.321, 10.337, 6.237], [6.01, 3.396, 4.989], [6.194, 2.067, 0.011], [5.34, 4.526, 10.477], [2.859, 2.451, 10.692], [8.554, 5.082, 4.166], [10.191, 7.618, 6.433], [7.965, 4.346, 6.885], [9.637, 0.297, 0.15], [7.944, 9.807, 8.992], [5.514, 6.042, 6.063], [0.376, 5.362, 5.315], [1.342, 8.616, 4.428], [8.755, 1.836, 8.117], [6.974, 9.29, 6.421], [1.654, 10.541, 10.52], [3.278, 5.275, 4.526], [2.726, 7.267, 2.588], [8.186, 5.493, 1.206], [10.206, 6.965, 3.253], [7.632, 8.379, 3.926], [3.917, 1.929, 2.4], [6.973, 10.484, 0.585], [10.613, 6.021, 0.536], [4.206, 0.066, 0.637], [0.22, 1.293, 4.85], [2.652, 2.869, 5.246], [4.599, 6.279, 8.407], [9.695, 10.292, 3.115], [6.287, 0.711, 5.755], [1.421, 7.965, 9.814], [7.699, 1.342, 2.823], [0.348, 8.683, 1.488], [8.672, 8.229, 0.56], [3.382, 8.219, 0.436], [5.799, 8.019, 1.07], [0.115, 3.496, 9.826], [0.912, 1.281, 2.171], [0.762, 1.001, 7.537], [9.904, 5.744, 8.207], [2.263, 6.933, 6.201]], "Ti": [[6.708, 8.868, 10.421], [10.074, 1.316, 6.533], [2.681, 1.045, 1.196]]}}, "run_times": ["melt and quench on the learned potential PET-MAD-S 1.6 (with VASP's single points, to correct its pressure), 6 runs (99 atoms): 7,979 to 9,565 s each on 4 vCPUs (AMD EPYC).", "r²SCAN+rVV10 relaxation in VASP, 6 runs (99 atoms): 4,911 to 10,521 s each on 16 vCPUs (AMD EPYC, Intel Xeon).", "r²SCAN response to a field in VASP, 3 runs (99 atoms): 1,977 to 2,901 s each on 16 vCPUs (AMD EPYC).", "r²SCAN+rVV10 force constants in VASP, 3 runs (99 atoms): 1,694 to 2,156 s each on 16 vCPUs (AMD EPYC).", "r²SCAN+rVV10 elastic constants in VASP, 5 runs (99 atoms): 2,246 to 3,545 s each on 16 vCPUs (AMD EPYC, Intel Xeon).", "HSE06 levels in VASP, 3 runs (99 atoms): 319 to 462 s each on 16 vCPUs (AMD EPYC).", "r²SCAN optical spectrum in VASP, 3 runs (99 atoms): 687 to 1,214 s each on 16 vCPUs (AMD EPYC)."]}